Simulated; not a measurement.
{"formula": "KLiOsBr6", "space_group": "P-31c", "property": "relaxed structure and formation energy", "method": {"name": "r²SCAN+rVV10", "program": "dft"}, "notes": ["A learned potential took the relaxation's first steps, and DFT finished it. No distortion of lower symmetry was looked for, except any that an order of spins or orbitals brings, so the crystal may be unstable against one.", "The values with spin–orbit coupling rest on a further run, with no atom moved and the spins started along c. All the others leave it out.", "The hull is built from a list of measured and predicted phases of these elements, in the same method. Most of those were relaxed by a learned potential and then loosely by DFT, which in a few left the potential's cell as it was.", "In our tests the cohesive energies of 22 transition metals missed by 0.4 eV per atom on average, and a compound carries its elements' errors in proportion.", "The formation energy is relative to bcc K, bcc Li, hcp Os and solid Br₂.", "Our list of phases has no other structure of this formula, so none was compared.", "Its two gaps alone don't show whether spin–orbit coupling has inverted the bands.", "Without a U, the gap in r²SCAN+rVV10 of a compound with moments on an open d shell can be several times too narrow.", "With spin–orbit coupling a gap in r²SCAN+rVV10 is usually too narrow, unless the bands are inverted, so it needn't be nearer the real one than the gap without.", "The magnetic orders were compared without spin–orbit coupling, which is strong on Os, and can change which is lowest.", "r²SCAN+rVV10 can choose the wrong magnetic order, or give one to a crystal that really has none."], "caution": "Some of these results are doubtful; see the notes after them.", "values": {"formation_energy_eV_per_atom": -0.913, "energy_above_hull_meV_per_atom": 55, "cohesive_energy_eV_per_atom": 3.14, "band_gap_eV": 0.35, "gap_is_direct": true, "least_direct_gap_eV": 0.35, "density_g_per_cm3": 4.36, "volume_Å3_per_atom": 30.3, "magnetic_order": "ferromagnetic", "kind_of_order_is_decided_in_this_method": false, "net_moment_μB_per_formula_unit": 2.0, "formation_energy_with_spin_orbit_eV_per_atom": -0.919, "band_gap_with_spin_orbit_eV": 0.17, "dimensions_of_bonding": 3, "is_polar": false, "nearest_neighbours_Å": {"Os–Br": 2.49, "Li–Br": 2.67, "K–Br": 3.21}, "neighbours": {"K": "6 Br at 3.21 Å [KBr₆ octahedron, angles 85 to 95°]", "Li": "6 Br at 2.67 Å [LiBr₆ octahedron, angles 79 to 96°]", "Os": "6 Br at 2.49 Å [OsBr₆ octahedron, angles 86 to 96°]", "Br": "1 Os at 2.49 Å, 1 Li at 2.67 Å and 1 K at 3.21 Å"}, "shortest_distances_of_other_pairs_Å": {"Li–Os": 3.89}, "lowest_mixture_of_other_formulas": [{"formula": "K2OsBr6", "space_group": "I4/mmm", "share_of_atoms": 0.5, "formation_energy_eV_per_atom": -1.044, "structure_is_from": "the Materials Project"}, {"formula": "OsBr4", "space_group": "Cmmm", "share_of_atoms": 0.278, "formation_energy_eV_per_atom": -0.218, "structure_is_by_analogy": true}, {"formula": "LiBr", "space_group": "Fm-3m", "share_of_atoms": 0.222, "formation_energy_eV_per_atom": -1.736, "structure_is_from": "the Materials Project"}], "energy_above_that_mixture_meV_per_atom": 55}, "structure": {"cell": {"a": 6.733, "c": 13.891}, "sites": [["K", "2b", 0, 0, 0], ["Li", "2c", "1/3", "2/3", 0.25], ["Os", "2d", "2/3", "1/3", 0.25], ["Br", "12i", 0.0204, 0.3801, 0.6453]], "relaxed_in": "r²SCAN+rVV10", "before_relaxation": {"source": "a calculated one from the Alexandria database", "space_group": "P-31c", "cell": {"a": 6.862, "c": 14.495}, "sites": [["K", "2b", 0, 0, 0], ["Li", "2c", "1/3", "2/3", 0.25], ["Os", "2d", "2/3", "1/3", 0.25], ["Br", "12i", 0.0245, 0.3796, 0.6501]]}}, "notes_on_the_results": {"notes": ["Through its 6 Br, Li shares edges with 3 Os. Through its 6 Br, Os shares edges with 3 Li. That count leaves out K.", "The magnetic order is undecided, since the lowest states are too close to rank with confidence.", "The band gap is direct, at a point near k = (0.29, 0.29, 0.15). Both edges of the gap belong to the minority spin. Here k is in the reciprocal axes of the conventional cell.", "By the formula's charges, its Os has four 5d electrons, and in an octahedron spin–orbit coupling usually leaves such an ion with no moment (J = 0). So the real crystal may well have no moments on Os, and no order of them. In our tests K₂OsBr₆ and Ba₂YIrO₆ kept their moments even with the coupling, though both are really non-magnetic (Warzanowski et al., doi:10.1103/PhysRevB.108.125120, 2023; and Hammerath et al., arXiv:1707.06027, 2017)."], "on_the_method": {"known_error": "On compounds with a large volume per atom in our tests, it missed measured formation enthalpies by 0.06 eV per atom and volumes by 1.7% on average. Its competing phases and elements may have used any of our builds. Put on one zero, their energies agreed within 0.13 meV per atom in nine of ten, but about one magnetic run in fifty ended in another state."}}, "run_times": {"relaxation_and_ground_state": ["The learned potential PET-MAD, first guess at the structure, which DFT may not use (18 atoms): 14 s on 4 vCPUs (AMD EPYC).", "r²SCAN+rVV10 single point, 2 runs (18 atoms): 13 s (48 k-points, light settings) and 55 s (32 k-points, spin-polarised) on 4 vCPUs (Intel Xeon).", "r²SCAN+rVV10 single point, 11 runs (spin-polarised): from 6 s (18 atoms, 48 k-points, light settings) to 72 s (36 atoms, 48 k-points, light settings) on 16 vCPUs, summing to 4.9 min.", "r²SCAN+rVV10 relaxation (18 atoms, 48 k-points, spin-polarised, 6 steps): 10 s on 16 vCPUs (AMD EPYC).", "r²SCAN+rVV10 single point with band energies, 4 runs (18 atoms, spin-polarised): from 8 s (32 k-points, bands at 18 k-points) to 36 s (96 k-points, bands at 12 k-points) on 16 vCPUs, summing to 98 s.", "r²SCAN+rVV10+SOC single point with band energies, 2 runs (18 atoms, 32 k-points): 30 s (with a search for the band edges over many further k-points) and 37 s (bands at 18 k-points) on 16 vCPUs (Intel Xeon).", "Together these used 2.2 vCPU-hours."]}}